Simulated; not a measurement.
{"formula": "Sr2ScGaS5", "space_group": "Cmc2_1", "property": "point defect", "of": {"defect": "La on Sr's site", "site": ["Sr", "4a", 0, 0.1299, 0.3634]}, "method": {"name": "r²SCAN supercell at one k-point, searched from several starting structures in PBEsol, corrected for its size, and set against HSE06's band edges", "program": "VASP 6.6.1, with our DFT code for the band edges and the permittivity, and pydefect 0.10.1 for the correction"}, "notes": ["Charges from +1 to −1 were calculated, in a supercell of 54 atoms whose images lie 10.5 Å apart. There, at one mean-value k-point, away from Γ, VASP relaxed eleven defect structures with PBEsol, and then, with r²SCAN, the best at each charge that the defect held. A relaxation stops, often at its first step in the second functional, once it is predicted to gain under 4 meV more in the first or 8 meV in the second, and that gain is counted. One that runs out of steps may have up to 50 meV left. The size correction (after Kumagai and Oba) uses a static permittivity of 12.9 to 14.4 by axis. Of two sites it is on the one that is lowest at a charge of +1, by 0.04 eV in PBEsol. Its other charges were started only there, and on another site its levels may differ.", "The remaining notes are on the crystal's structure and ground state.", "The gap in r²SCAN is typically 20 to 30% too narrow, by our tests."], "caution": "Some of these results are doubtful; see the notes after them.", "values": {"host_band_gap_eV": 2.93, "stable_charges": [1, 0], "further_charges_may_be_stable": true, "transition_levels": [{"charges": "+1/0", "above_valence_band_eV": 2.8, "below_conduction_band_eV": 0.13}], "formation_energy_with_fermi_level_at_valence_band_top_eV": {"+1": -2.0, "0": 0.8}, "formation_energy_with_fermi_level_in_mid_gap_eV": -0.53, "growth_for_these_energies": {"favours_the_defect": "most", "chemical_potentials_from_elements_at_0_K_eV": {"La": -3.98, "Sr": -3.35}, "in_equilibrium_with": ["the phases into which the crystal would decompose, in its place", "elemental Ga", "solid SrS from the Materials Project", "solid SrGa₂S₄ from the Materials Project", "solid SrSc₂S₄ from the Materials Project", "solid LaScS₃ from the Materials Project"]}, "unpaired_electrons": {"+1": 0, "0": 1}}, "structure": {"cell": {"a": 3.861, "b": 17.436, "c": 12.265}, "sites": [["Sr", "4a", 0, 0.1177, 0], ["Sr", "4a", 0, 0.1299, 0.3634], ["Sc", "4a", 0, 0.2101, 0.6566], ["Ga", "4a", 0, 0.4404, 0.2476], ["S", "4a", 0, 0.0502, 0.6421], ["S", "4a", 0, 0.2919, 0.0191], ["S", "4a", 0, 0.3131, 0.3046], ["S", "4a", 0, 0.3509, 0.678], ["S", "4a", 0, 0.4989, 0.9062]], "relaxed_in": "r²SCAN", "starting_structure": "a calculated one from the Alexandria database"}, "ground_state": {"method": "r²SCAN", "program": "our DFT code", "energy_above_hull_meV_per_atom": 13, "magnetic_order": "none"}, "notes_on_the_results": {"notes": ["Aligned by the mean electrostatic potential, HSE06's valence-band top lies 0.39 eV below r²SCAN's, and its conduction-band bottom 0.26 eV above r²SCAN's, whose gap is 2.29 eV with the supercell's settings. Unless it is said below, a deep level stays put while those edges move, so its depth changes by that edge's shift.", "At the level (+1/0) the electron is localised on a single Sc (one with 6 S neighbours), though it is at the point of spreading. Its energy is taken from the orbital that it fills, in the distorted cell with that orbital empty, since r²SCAN would spread it out, and moves with the conduction-band bottom from r²SCAN to HSE06. It isn't known whether the defect can turn negative, since no starting structure put a second electron into the first one's distortion.", "At a charge of +1, it has 7 S at 2.93 to 3.24 Å, where Sr had 7 S at 3.00 to 3.27 Å. At a charge of 0 the defect has the localised electron. 53% of its orbital is on one Sc, with 27% in all on two more Sc and 8% on one La nearby. The first Sc's 6 bonds to S, of 2.46 to 2.80 Å, lengthen by between 0.03 and 0.16 Å.", "These energies put the crystal 13 meV per atom above its competing phases of other formulas, which is within the functional's error, so it is taken as level with them, which narrows the chemical potentials' range or fixes them.", "Where La has a partly filled d or f shell, its levels are less sure, since r²SCAN misplaces such a shell. At a charge of −1 the extra electrons spread widely from each of the search's usual starting structures that settled in PBEsol, whose conduction band lies too low. So four distorted starting structures were relaxed again at a k-point where that band lies 0.53 eV higher. None gave a settled structure with those electrons localised in the gap. A DX centre isn't ruled out.", "These further numbers aren't settled. The distortion that traps the electron costs 0.62 eV, so that its light would peak at 2.18 eV.", "With the Fermi level less than 2.00 eV above the valence-band top its energy is below zero, so it would form until it had pushed the Fermi level back.", "Only the nearest neighbours are listed, so longer bonds may be left out. HSE06 often makes so wide a gap too narrow, by a few tenths of an eV or, in the widest, by over 2 eV, so levels may lie further from one edge or both than is given, and one just inside the true gap may be missed. The edges' error also passes into the formation energies of charged states, and of those with a shallow or localised carrier."], "on_the_method": {"known_error": "Twenty donors' levels were 0.15 eV from measured ones on average, but the seven deeper than 0.1 eV were 0.4 off and the worst 1.4; formation energies were 0.5 eV off for Schottky and Frenkel pairs, nearly all in halides, and a like calculation of neutral oxygen vacancies was 0.8 eV off."}}, "run_times": {"this_property": ["Our DFT code, r²SCAN single point (18 atoms, 24 k-points): 8 s on 4 vCPUs (AMD EPYC).", "Our DFT code, HSE06 single point (18 atoms, 24 k-points): 2.7 min on 16 vCPUs (Intel Xeon).", "Our DFT code, r²SCAN single point with band energies (18 atoms, 81 k-points, bands at 4 k-points): 87 s on 4 vCPUs (Intel Xeon).", "Our DFT code, r²SCAN DFPT Γ-point phonons, permittivity and Born charges with their ground state (18 atoms, 40 k-points, further k-points of its own for the field's response): 88 s on 16 vCPUs (AMD EPYC).", "pydefect, finite-size charge corrections, 18 runs: 2 to 3 s each on 4 vCPUs (AMD EPYC), summing to 43 s.", "Its runs, timed or not, include those on the perfect crystal, and any on an element, but not those behind its hull of competing phases."]}}